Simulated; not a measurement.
{"fragment": "N2O", "formula": "N2O", "covered_by": "dmbd*, 2 in the cell, or 1.3 a nm²", "abbreviations": {"dmbd": "2,3-dimethylbutadiene, C6H10"}, "face": "Ru(0001)", "about": "Part of a network of reactions for the thermal atomic layer deposition of Ru on itself. The slab was cut from the crystal at rev-vdW-DF2's lattice (a = 2.711, c = 4.276 Å), and is 6.4 Å thick, with its lowest 50% of atoms held. In rev-vdW-DF2's tests of this slab with Cl, CO and an adatom, a finer k-mesh than the energies' moved an energy of adsorption by up to 0.01 eV (0.5%), a wider cell (where the site was the same) by 0.01 eV (0.6%), and more held layers by 0.07 eV (3.3%), where the percentages are of those energies' mean size.", "method": "Plane-wave PAW DFT in our DFT code. rev-vdW-DF2 made the structures and vibrations, from starts that learned potentials proposed, and r²SCAN+rVV10, optB88-vdW and RPBE are single points on those structures. optB88-vdW is close kin to rev-vdW-DF2, so their agreement shows little. RPBE has no dispersion, so it binds large fragments too weakly, to the slab and to each other. A star marks what is adsorbed. Energies are electronic, with no zero-point energy unless they say so. PET-MAD ran with D3 dispersion. The slab is Ru100, with its lowest 50 atoms held, in a cell of 1.59 nm² by 25 Å, with a dipole correction. Its k-mesh is 2×2 shifted for structures and 3×3 shifted for energies, which are extrapolated from a Gaussian smearing of 0.2 eV. Each energy had a search for lower electronic states. rev-vdW-DF2's also tested for a magnet, and the other methods have spin only where it found one. In a bond or a structure the slab's atoms are marked (s) and the layer's (l), and z is from the slab's highest atom under the layer alone. Atoms count as bonded within 1.22 times the sum of their covalent radii plus 0.1 Å, and hollows of different stacking aren't told apart. Wavenumbers are with the slab held still, so by the reduced mass the stretch of a bond to one of its atoms is too low, by up to about half where that atom is much the lighter. The layer is held still too, so the stretch of a heavy atom's bond to one of its light atoms can be several times too low. The layer's copies are spectators, and whatever the equation names is added to them. Every structure has that same count, which stay whole on the slab but are arranged anew, and its energy is taken against the layer alone, as its own search arranged it, which needn't be the lowest way. What is added can squeeze the spectators into the rest of a small cell, which can cost more than on a wide face at this coverage. Only a metal atom that is added, bare or in a complex, may bond to spectators, and not if one of its ligands is their like. Any other bond to one counts as another species, and so as another step. Whether such a layer would form, or last at a process's temperature, isn't tested here.", "the_layer_alone_in_rev-vdW-DF2": {"copies_by_their_bonds": {"C to 1 Ru (×2); C to 2 Ru; C to 3 Ru; H to 1 Ru (×2)": 1, "C to 1 Ru (×3); C to 3 Ru": 1}}, "known_errors": ["Against 9 binding energies of H, O and small molecules on Ru, Rh and Ir, derived from measurements, the mean absolute error was 0.33 eV (29% of the mean size) in rev-vdW-DF2, 0.49 (43%) in r²SCAN+rVV10, 0.33 (29%) in optB88-vdW and 0.29 (25%) in RPBE. In rev-vdW-DF2, all of them were too strong. RPBE's error is mostly that of NH₃ and two alkanes, which it binds too weakly or not at all. In rev-vdW-DF2, 7 differences between them of over 0.2 eV (0.61 on average) were 25% off, and 100% had the right sign. So rev-vdW-DF2 missed our pass mark (0.2 eV and 25%, with differences under 50% off and 85% right in sign). Trends between faces are barely tested. No measured case had a halogen, a precursor or a large ligand, or was on Mo or a compound.", "That check is of clean faces. Among spectators only two values were checked, water's binding among O on Ru and CO's barrier to burning among O on Rh (with 0.44 of a layer, against the measured 0.5), and the mean absolute error was 0.18 eV (20% of the mean size) in rev-vdW-DF2, 0.33 (37%) in r²SCAN+rVV10, 0.18 (21%) in optB88-vdW and 0.27 (30%) in RPBE. These are too few for a pass.", "A lower arrangement may exist. A fragment that is no step's reactant has seldom had such a start.", "Of 161 random states and tops on covered faces, a search twice as long from another seed found one lower by over 0.1 eV for 29 (18%), by 1.12 eV at most, and only a higher one for 25. It found one for 1 of the 2 that had none.", "In 14 random cases with no spin in the narrower cells, VASP's r²SCAN+rVV10 gave the saddles' heights over their two ends within 0.008 eV of this program's on average (1.0% of their mean size), and 0.04 eV at worst."], "search": "The learned potential PET-MAD relaxed 56 starts, and then 48 changes to the lowest. The starts brought the free molecule down onto the layer or into a hole in it, or took its poses from the clean face, so a lower form may lie behind a barrier. Another learned potential relaxed the lowest again. DFT relaxed 5 of the proposed structures.", "reaction": "N2O(g) → N2O*", "its_energy_eV": {"covered": {"rev-vdW-DF2": -1.37, "r²SCAN+rVV10": -1.55, "RPBE": -0.22, "signs": "agree"}}, "entrance": "PET-MAD pressed the molecule through the layer onto the slab and lifted it off in several ways, and DFT relaxed only the highest point of the lowest one or two, with the height of its centre held and springs that keep its bonds from stretching far, which can raise it. A point whose layer then moved by over 0.8 Å is passed over, so the easiest way in may be lower. It lay 5.9 Å from the slab, and at -0.08 eV against the free molecule in rev-vdW-DF2. So no clear barrier over the gas was seen, but the potential may hide one further in.", "in_rev-vdW-DF2": {"bonded": "N to 3 Ru; N to 1 Ru; O to 1 Ru", "bonds_to_the_slab_Å": {"N1–Ru(s)": [1.99, 2.08, 2.09], "N2–Ru(s)": [2.13], "O3–Ru(s)": [2.1]}, "own_bonds_Å": {"N1–N2": 1.38, "N2–O3": 1.38}, "bader_charge_e": -1.24, "bader_charges_e": {"N1": -0.63, "N2": -0.01, "O3": -0.61}, "work_function_eV": {"the_layer_alone": 4.05, "with_it": 4.31}, "wavenumbers_cm-1": "147 205 313 347 438 460 672 697 846", "to_the_nearest_spectators_Å": ["O3–C(l) 3.09", "N2–C(l) 3.70"], "structure_Å": "N1 0.00 0.00 1.17; N2 -1.15 -0.29 1.87; O3 -2.00 0.79 1.90; Ru(s) -1.30 -0.95 -0.14; Ru(s) 1.45 -0.95 0.00; Ru(s) 0.09 1.54 -0.09; Ru(s) -2.59 1.37 -0.03; C(l) -4.74 1.55 3.12; C(l) -3.95 -2.70 1.65"}, "notes": ["So that value says nothing of the layer's effect, and isn't given."], "run_times": ["a search for a fragment's layers with the learned potential PET-MAD (212 atoms): 4,407 s on 16 vCPUs (AMD EPYC).", "anneals by molecular dynamics, and relaxations with a learned potential, and not DFT (132 atoms): 113 s on one shared H100.", "relaxations with a learned potential, and not DFT, 2 runs (132 to 135 atoms): 1 to 2 s each on one shared H100.", "rev-vdW-DF2 relaxation of a slab in our DFT code, 9 runs (132 to 135 atoms): 158 to 809 s each on 16 vCPUs (AMD EPYC, Intel Xeon).", "a run of our DFT code that needed more memory (132 atoms): 815 s on 16 vCPUs (AMD EPYC).", "rev-vdW-DF2 single point on a slab in our DFT code, with a search for lower electronic states (132 atoms): 463 s on 32 vCPUs (AMD EPYC).", "a search for a fragment's poses with the learned potential PET-MAD (103 atoms): 631 s on 16 vCPUs (AMD EPYC).", "a search for a fragment's poses among spectators with the learned potential PET-MAD (135 atoms): 1,107 s on 16 vCPUs (Intel Xeon).", "r²SCAN+rVV10 single point on a slab in our DFT code, with a search for lower electronic states, 3 runs (132 to 135 atoms): 349 to 1,167 s each on 16 vCPUs (AMD EPYC, Intel Xeon).", "optB88-vdW single point on a slab in our DFT code, with a search for lower electronic states, 3 runs (132 to 135 atoms): 102 to 167 s each on 16 vCPUs (AMD EPYC, Intel Xeon).", "RPBE single point on a slab in our DFT code, with a search for lower electronic states, 3 runs (132 to 135 atoms): 99 to 285 s each on 16 vCPUs (AMD EPYC, Intel Xeon).", "rev-vdW-DF2 single point on a slab in our DFT code, with a search for lower electronic states, 3 runs (132 to 135 atoms): 83 to 2,637 s each on 16 vCPUs (AMD EPYC, Intel Xeon).", "rev-vdW-DF2 force constants of an adsorbate by finite differences in our DFT code (135 atoms): 905 s on 16 vCPUs (AMD EPYC).", "rev-vdW-DF2 relaxation with a molecule's height held in our DFT code, with the learned potential PET-MAD choosing the steps, 2 runs (135 atoms): 469 to 667 s each on 16 vCPUs (Intel Xeon)."]}